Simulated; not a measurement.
{"formula": "TiTa5W6", "space_group": "Immm", "property": "relaxed structure and formation energy", "method": {"name": "r²SCAN", "program": "dft", "known_error": "On alloys and other crystals with few anions or none in our tests, it missed measured formation enthalpies by 0.05 eV per atom and volumes by 1.5% on average. Its competing phases and elements may have used any of our builds. Put on one zero, their energies agreed within 0.13 meV per atom in nine of ten, but about one magnetic run in fifty ended in another state."}, "notes": ["A learned potential took the relaxation's first steps, and DFT finished it. No distortion of lower symmetry was looked for, except any that an order of spins or orbitals brings, so the crystal may be unstable against one.", "The values with spin–orbit coupling rest on a further run, with no atom moved. All the others leave it out.", "The hull is built from a list of measured and predicted phases of these elements, in the same method. Most of those were relaxed by a learned potential and then loosely by DFT, which in a few left the potential's cell as it was.", "In our tests the cohesive energies of 22 transition metals missed by 0.4 eV per atom on average, and a compound carries its elements' errors in proportion.", "The states at the Fermi level are averaged over about 0.1 eV.", "A label such as Ta1 counts that element's sites, in the structure's order.", "The formation energy is relative to ω-Ti (lower in r²SCAN than its usual form), bcc Ta and bcc W.", "Our list of phases has no other structure of this formula, so none was compared."], "values": {"formation_energy_eV_per_atom": -0.061, "energy_above_hull_meV_per_atom": 42, "cohesive_energy_eV_per_atom": 7.75, "band_gap_eV": 0.0, "states_at_fermi_level_per_eV_per_atom": 0.89, "unenhanced_sommerfeld_coefficient_mJ_per_K2_per_mol_of_atoms": 2.1, "density_g_per_cm3": 17.07, "volume_Å3_per_atom": 16.66, "magnetic_order": "none", "formation_energy_with_spin_orbit_eV_per_atom": -0.054, "band_gap_with_spin_orbit_eV": 0.0, "states_at_fermi_level_with_spin_orbit_per_eV_per_atom": 0.91, "dimensions_of_bonding": 3, "is_polar": false, "nearest_neighbours_Å": {"Ta–W": 2.77, "Ti–W": 2.78}, "neighbours": {"Ti": "8 W (4 at 2.78 and 4 at 2.79 Å) and 6 Ta (4 at 3.20 and 2 at 3.22 Å)", "Ta1": "8 W (4 at 2.78 and 4 at 2.79 Å), 4 Ta at 3.22 Å and 2 Ti at 3.22 Å", "Ta2": "8 W at 2.79 Å and 6 Ta (4 at 3.22 and 2 at 3.23 Å)", "Ta3": "8 W (2 at 2.77, 4 at 2.79 and 2 at 2.81 Å), 2 Ti at 3.20 Å and 4 Ta (2 at 3.22 and 2 at 3.23 Å)", "W1": "6 Ta (2 at 2.77 and 4 at 2.79 Å), 2 Ti at 2.79 Å and 6 W at 3.22 Å", "W2": "7 Ta (1 at 2.78, 5 at 2.79 and 1 at 2.81 Å), 1 Ti at 2.78 Å and 6 W at 3.22 Å"}, "lowest_mixture_of_other_formulas": [{"formula": "Ta4W5", "space_group": "P-3m1", "share_of_atoms": 0.75, "formation_energy_eV_per_atom": -0.113, "structure_is_by_analogy": true}, {"formula": "TaW", "space_group": "Imma", "share_of_atoms": 0.167, "formation_energy_eV_per_atom": -0.107, "structure_is_from": "OQMD"}, {"formula": "Ti", "share_of_atoms": 0.083}], "energy_above_that_mixture_meV_per_atom": 42}, "structure": {"cell": {"a": 4.55, "b": 6.441, "c": 13.647}, "sites": [["Ti", "2a", 0, 0, 0], ["Ta", "2d", 0.5, 0, 0.5], ["Ta", "4i", 0, 0, 0.3331], ["Ta", "4j", 0.5, 0, 0.165], ["W", "4h", 0, 0.2501, 0.5], ["W", "8l", 0, 0.25, 0.1665]], "relaxed_in": "r²SCAN", "before_relaxation": {"source": "a calculated one from the Alexandria database", "space_group": "Immm", "cell": {"a": 4.564, "b": 6.476, "c": 13.715}, "sites": [["Ti", "2a", 0, 0, 0], ["Ta", "2d", 0.5, 0, 0.5], ["Ta", "4i", 0, 0, 0.3332], ["Ta", "4j", 0.5, 0, 0.1652], ["W", "4h", 0, 0.2506, 0.5], ["W", "8l", 0, 0.2498, 0.1664]]}}, "notes_on_the_results": {"notes": ["The relaxed crystal is itself among the listed phases, one from Alexandria.", "No lower state came from starting with parallel or opposed spins."]}, "run_times": {"relaxation_and_ground_state": ["The learned potential PET-MAD, first guess at the structure, which DFT may not use (12 atoms): 14 s on 4 vCPUs (AMD EPYC).", "r²SCAN single point, 17 runs (12 atoms): from 14 s (160 k-points, light settings) to 34 s (160 k-points, spin-polarised, light settings) on 4 vCPUs (AMD EPYC), summing to 6.6 min.", "r²SCAN single point, 5 runs: from 14 s (12 atoms, 480 k-points) to 37 s (24 atoms, 120 k-points, spin-polarised, light settings) on 16 vCPUs (AMD EPYC), summing to 2.1 min.", "r²SCAN relaxation, 2 runs (12 atoms): 12 s (192 k-points, 5 steps) and 19 s (480 k-points, 4 steps) on 16 vCPUs (AMD EPYC).", "r²SCAN single point with band energies (12 atoms, 240 k-points, bands at 194 k-points): 18 s on 16 vCPUs (AMD EPYC).", "r²SCAN single point with density of states (12 atoms, 135 k-points, 1,080-point k-mesh for the density of states): 12 s on 16 vCPUs (AMD EPYC).", "r²SCAN+SOC single point with density of states (12 atoms, 135 k-points, 1,080-point k-mesh for the density of states): 47 s on 16 vCPUs (AMD EPYC).", "Together these used 89 vCPU-minutes."]}}